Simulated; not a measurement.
{"formula": "TaAu8", "space_group": "I4/mmm", "property": "electric field gradients and quadrupole couplings", "method": {"name": "r²SCAN", "program": "dft", "known_error": "These runs use's own PAW data, which differ from the ground state's."}, "notes": ["The gradients are for atoms at rest. Vzz is the tensor's principal value of largest size. A coupling is the size of eQVzz/h, for the isotope's tabulated quadrupole moment Q (Stone, IAEA, INDC(NDS)-0833, 2021). A site's number counts its element's sites in the structure's order.", "Spin–orbit coupling is left out, which can move the gradients at and beside Ta and Au. In our tests it moved some heavy elements' by next to nothing, and Bi's in Bi₂Se₃ by over half."], "caution": "Some of these results are doubtful; see the notes after them.", "structure": {"cell": {"a": 10.552, "c": 2.874}, "sites": [["Ta", "2a", 0, 0, 0], ["Au", "8h", 0.3362, 0.3362, 0], ["Au", "8i", 0.3343, 0, 0]], "relaxed_in": "r²SCAN", "starting_structure": "a calculated one from the Alexandria database"}, "values": {"sites": {"Ta": {"Vzz_1e21_V_per_m2": -17.8, "asymmetry": 0.0, "isotope": "181Ta", "quadrupole_coupling_size_MHz": 1366, "highest_NQR_line_MHz": 293}, "Au1": {"Vzz_1e21_V_per_m2": 9.57, "asymmetry": 0.67, "Vzz_axis": "at right angles to c", "isotope": "197Au", "quadrupole_coupling_size_MHz": 127, "highest_NQR_line_MHz": 67.9}, "Au2": {"Vzz_1e21_V_per_m2": -3.68, "asymmetry": 0.95, "Vzz_axis": "along c (towards a neighbouring Au)", "isotope": "197Au", "quadrupole_coupling_size_MHz": 48.6, "highest_NQR_line_MHz": 27.8}}}, "ground_state": {"method": "r²SCAN", "program": "dft", "energy_above_hull_meV_per_atom": 78, "magnetic_order": "none"}, "notes_on_the_results": {"notes": ["At Au2, a coarser mesh of k-points changes the gradient by 7%.", "By Löwdin's projections in the DFT code, Au1's d orbitals hold 9.68 electrons, and dxy + dx²−y² − (dxz + dyz)/2 − dz² is +0.05, with z along the axis of Vzz; Au2's d orbitals hold 9.78 electrons, and dxy + dx²−y² − (dxz + dyz)/2 − dz² is +0.01, with z along the axis of Vzz. These counts move charge from anions to cations, so they compare only between sites with like neighbours, and to about 0.03 electron. A positive imbalance makes Vzz more positive, but uneven p orbitals, which aren't counted, often outweigh it.", "The gradient at Au1 and Au2 is less sure than the known error says. Those of linear gold(I) were 11 to 38% too small, and those of square-planar gold(III) up to 1.9 mm/s off, most of all where the measured one is near zero.", "At Ta, a coarser mesh of k-points may change the gradient by up to a quarter, or by 0.04 × 10²¹ V/m² where it is small.", "Where the asymmetry is near 1, Vzz's sign and axis say little."]}, "run_times": {"this_property": ["r²SCAN single point with electric field gradients (9 atoms, 2,560 k-points): 2.1 min on 4 vCPUs (Intel Xeon).", "r²SCAN single point with electric field gradients on a coarser k-mesh as a check (9 atoms, 1,080 k-points): 36 s on 4 vCPUs (Intel Xeon).", "r²SCAN single point (9 atoms, 648 k-points): 53 s on 4 vCPUs (Intel Xeon).", "Together these used 14 vCPU-minutes."]}}